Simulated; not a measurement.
{"formula": "Ca2PtSi3", "space_group": "Fmmm", "property": "electric field gradients and quadrupole couplings", "method": {"name": "r²SCAN", "program": "dft", "known_error": "These runs use's own PAW data, which differ from the ground state's."}, "notes": ["The gradients are for atoms at rest. Vzz is the tensor's principal value of largest size. A coupling is the size of eQVzz/h, for the isotope's tabulated quadrupole moment Q (Stone, IAEA, INDC(NDS)-0833, 2021). A site's number counts its element's sites in the structure's order.", "Spin–orbit coupling is left out, which can move the gradients at and beside Pt. In our tests it moved some heavy elements' by next to nothing, and Bi's in Bi₂Se₃ by over half.", "We haven't compared a gradient at Pt with measurement, so the known error doesn't cover it."], "caution": "Some of these results are doubtful; see the notes after them.", "values": {"sites": {"Ca1": {"Vzz_1e21_V_per_m2": 1.38, "asymmetry": 0.71, "isotope": "43Ca", "quadrupole_coupling_size_MHz": 1.36, "highest_NQR_line_MHz": 0.276}, "Ca2": {"Vzz_1e21_V_per_m2": 1.13, "asymmetry": 0.09, "isotope": "43Ca", "quadrupole_coupling_size_MHz": 1.12, "highest_NQR_line_MHz": 0.24}, "Pt": {"Vzz_1e21_V_per_m2": 41.3, "asymmetry": 0.01, "Vzz_axis": "along b"}, "Si1": {"Vzz_1e21_V_per_m2": -2.52, "asymmetry": 0.52}, "Si2": {"Vzz_1e21_V_per_m2": -2.25, "asymmetry": 0.29}}}, "structure": {"cell": {"a": 8.154, "b": 8.662, "c": 14.113}, "sites": [["Ca", "8f", 0.25, 0.25, 0.25], ["Ca", "8h", 0, 0.2448, 0], ["Pt", "8i", 0, 0, 0.167], ["Si", "8i", 0, 0, 0.3335], ["Si", "16n", 0.2496, 0, 0.4163]], "relaxed_in": "r²SCAN", "starting_structure": "a calculated one from the Open Quantum Materials Database"}, "ground_state": {"method": "r²SCAN", "program": "dft", "energy_above_hull_meV_per_atom": 7, "magnetic_order": "none"}, "notes_on_the_results": {"notes": ["By Löwdin's projections in the DFT code, Pt's d orbitals hold 9.07 electrons, and dxy + dx²−y² − (dxz + dyz)/2 − dz² is −0.13, with z along the axis of Vzz. These counts move charge from anions to cations, so they compare only between sites with like neighbours, and to about 0.03 electron. A positive imbalance makes Vzz more positive, but uneven p orbitals, which aren't counted, often outweigh it.", "The gradient at Pt is what is left of large parts that cancel.", "At Ca1, Ca2, Si1 and Si2, a coarser mesh of k-points may change the gradient by up to a quarter, or by 0.04 × 10²¹ V/m² where it is small.", "The remaining notes are on the crystal's structure and ground state.", "The crystal lies 7 meV per atom above another structure of this formula, one built by analogy with a form of Ca₂PtGe₃, in space group P6/mmm."]}, "run_times": {"this_property": ["r²SCAN single point with electric field gradients (12 atoms, 864 k-points): 93 s on 4 vCPUs (Intel Xeon).", "r²SCAN single point with electric field gradients on a coarser k-mesh as a check (12 atoms, 360 k-points): 64 s on 4 vCPUs (Intel Xeon).", "r²SCAN single point (12 atoms, 360 k-points): 8 s on 16 vCPUs (AMD EPYC).", "Together these used 13 vCPU-minutes."]}}